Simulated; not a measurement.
{"formula": "Cs2KAsCl6", "space_group": "Fm-3m", "property": "effective masses", "method": {"name": "r²SCAN+rVV10 without spin–orbit coupling or phonons, as the bare bands' conductivity masses, averaged over each edge's carriers at 300 K", "program": "The DFT code and BoltzTraP2 26.3.1", "known_error": "In our tests against HSE06 with spin–orbit coupling, r²SCAN's mean masses were 8% off for the electrons of 12 semiconductors and 13% off for the holes of nine, which were mostly too light."}, "notes": ["The distance to the next band is the least at one k-point, among the states within 0.1 eV of the edge.", "The remaining notes are on the crystal's structure and ground state.", "The gap of a halide in r²SCAN+rVV10 is typically 25 to 35% too narrow, by our tests."], "values": {"electron_mass_mₑ": 0.78, "electron_density_of_states_mass_mₑ": 1.8, "effective_density_of_conduction_states_at_300_K_per_cm3": 6.2e+19, "conduction_bottom_at": "L", "distance_to_the_next_conduction_band_eV": 0.42, "hole_mass_mₑ": 2.9, "hole_density_of_states_mass_mₑ": 7.2, "effective_density_of_valence_states_at_300_K_per_cm3": 4.9e+20, "valence_top_at": "L", "distance_to_the_next_valence_band_eV": 0.91}, "structure": {"cell": {"a": 10.813}, "sites": [["Cs", "8c", 0.25, 0.25, 0.25], ["K", "4a", 0, 0, 0], ["As", "4b", 0.5, 0.5, 0.5], ["Cl", "24e", 0.2701, 0, 0]], "relaxed_in": "r²SCAN+rVV10", "starting_structure": "a calculated one from the Open Quantum Materials Database"}, "ground_state": {"method": "r²SCAN+rVV10", "program": "dft", "energy_above_hull_meV_per_atom": 32, "magnetic_order": "none"}, "run_times": {"this_property": ["r²SCAN+rVV10 single point with band energies (10 atoms, 3×3×3 k-mesh, bands at 16 k-points): 13 s on 4 vCPUs (Intel Xeon).", "r²SCAN+rVV10 single point with band energies, 4 runs (10 atoms, 3×3×3 k-mesh): from 7 s (bands at 99 k-points) to 14 s (bands at 82 k-points) on 16 vCPUs, summing to 41 s.", "BoltzTraP2, band interpolation and Boltzmann transport (10 atoms, 4 bands, 169 irreducible k-points): 4 s on 4 vCPUs (AMD EPYC).", "Together these used 12 vCPU-minutes."]}}